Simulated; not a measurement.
{"formula": "CaCrF6", "space_group": "R-3", "property": "electronic permittivity and Born charges", "method": {"name": "HSE06 perturbation theory, with the ions held, on the structure from r²SCAN+U (U = 1 eV on Cr), in its magnetic order", "program": "dft", "known_error": "In our tests of HSE06 on 15 magnetic insulators, beside four in which it gave no value or didn't finish, the electronic permittivity was typically 6% from the measured one, and no crystal's mean error was much over 10%, except in two compounds of Eu, whose values were 20 and 51% too high."}, "notes": ["The indices and the reflectance, at normal incidence, hold well below the gap and above the vibrations, and the polarisability is by Clausius and Mossotti's relation. A single permittivity is a mean over directions, and the single index and the reflectance follow from the mean electronic permittivity. The principal indices are listed lowest first, and the birefringence is their spread.", "Tensors have x along a and y in the plane of a and b, and a Born tensor is that of the atom at its site's listed position, with a row for each direction of the field.", "The structure's stability wasn't tested in HSE06.", "The remaining notes are on the crystal's structure and ground state.", "In our tests on five chlorides and bromides, the gap in r²SCAN with a U was up to 1.5 eV too narrow. We have tested no fluoride, whose gap may be several eV too narrow.", "r²SCAN+U can choose the wrong magnetic order, or give one to a crystal that really has none."], "caution": "Some of these results are doubtful; see the notes after them.", "values": {"electronic_permittivity": 2.25, "refractive_index": 1.5, "principal_refractive_indices": [1.498, 1.498, 1.508], "birefringence": 0.01, "reflectance_below_the_gap": 0.04, "electronic_polarisability_Å3_per_formula_unit": 8.04, "electronic_permittivity_tensor": [[2.24, 0, 0], [0, 2.24, 0], [0, 0, 2.27]], "born_charges_e": [{"site": "Ca", "mean": 2.66, "tensor": [[2.58, 0.34, 0], [-0.34, 2.58, 0], [0, 0, 2.81]]}, {"site": "Cr", "mean": 4.1, "tensor": [[4.08, -0.23, 0], [0.23, 4.08, 0], [0, 0, 4.14]]}, {"site": "F", "mean": -1.13, "tensor": [[-1.1, 0.49, -0.54], [0.53, -1.12, 0.55], [-0.56, 0.53, -1.16]]}]}, "structure": {"cell": {"a": 5.271, "c": 14.246}, "sites": [["Ca", "3a", 0, 0, 0], ["Cr", "3b", 0, 0, 0.5], ["F", "18f", -0.0187, 0.2721, 0.4255]], "relaxed_in": "r²SCAN+U (U = 1 eV on Cr)", "starting_structure": "a measured one from the Crystallography Open Database"}, "ground_state": {"method": "r²SCAN+U", "program": "dft", "energy_above_hull_meV_per_atom": 0, "magnetic_order": "ferromagnetic", "kind_of_order_is_decided_in_this_method": false}, "notes_on_the_results": {"notes": ["Where the gap without exact exchange is narrow or closed, as it is here, HSE06's electronic permittivity can be far off.", "The remaining notes are on the crystal's structure and ground state.", "The magnetic order is undecided, since the lowest states are too close to rank with confidence.", "The gap depends on the order: in r²SCAN+U and on the same k-points, another state, with opposed spins and no net moment, has a gap that is 0.10 eV wider."]}, "run_times": {"this_property": ["HSE06 single point (8 atoms, 4×4×4 k-mesh, spin-polarised): 37 s on 16 vCPUs (Intel Xeon).", "HSE06 DFPT permittivity and Born charges with their ground state (8 atoms, 4×4×4 k-mesh, spin-polarised): 4.2 min on 16 vCPUs (AMD EPYC).", "Together these used 78 vCPU-minutes."]}}